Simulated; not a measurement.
{"formula": "ScZrZn4", "space_group": "Immm", "property": "relaxed structure and formation energy", "method": {"name": "r²SCAN", "program": "dft", "known_error": "On alloys and other crystals with few anions or none in our tests, it missed measured formation enthalpies by 0.05 eV per atom and volumes by 1.5% on average. Its competing phases and elements may have used any of our builds. Put on one zero, their energies agreed within 0.13 meV per atom in nine of ten, but about one magnetic run in fifty ended in another state."}, "notes": ["A learned potential took the relaxation's first steps, and DFT finished it. No distortion of lower symmetry was looked for, except any that an order of spins or orbitals brings, so the crystal may be unstable against one.", "The hull is built from a list of measured and predicted phases of these elements, in the same method. Most of those were relaxed by a learned potential and then loosely by DFT, which in a few left the potential's cell as it was.", "In our tests the cohesive energies of 22 transition metals missed by 0.4 eV per atom on average, and a compound carries its elements' errors in proportion.", "The states at the Fermi level are averaged over about 0.1 eV.", "The formation energy is relative to hcp Sc (ferromagnetic in r²SCAN, unlike the real metal; the moments lower that metal by about 40 meV per Sc atom), ω-Zr (lower in r²SCAN than its usual form) and hcp Zn.", "Our list of phases has no other structure of this formula, so none was compared."], "structure": {"cell": {"a": 4.298, "b": 6.377, "c": 7.462}, "sites": [["Sc", "2a", 0, 0, 0], ["Zr", "2d", 0.5, 0, 0.5], ["Zn", "8l", 0, 0.2413, 0.3329]], "relaxed_in": "r²SCAN", "before_relaxation": {"source": "a calculated one from the Alexandria database", "space_group": "Immm", "cell": {"a": 4.355, "b": 6.369, "c": 7.56}, "sites": [["Sc", "2a", 0, 0, 0], ["Zr", "2d", 0.5, 0, 0.5], ["Zn", "8l", 0, 0.2424, 0.3329]]}}, "values": {"formation_energy_eV_per_atom": -0.373, "energy_above_hull_meV_per_atom": 17, "cohesive_energy_eV_per_atom": 2.97, "band_gap_eV": 0.0, "states_at_fermi_level_per_eV_per_atom": 0.65, "unenhanced_sommerfeld_coefficient_mJ_per_K2_per_mol_of_atoms": 1.53, "density_g_per_cm3": 6.46, "volume_Å3_per_atom": 17.05, "magnetic_order": "none", "dimensions_of_bonding": 3, "is_polar": false, "nearest_neighbours_Å": {"Zn–Zn": 2.48, "Sc–Zn": 2.92, "Zr–Zn": 2.92}, "neighbours": {"Sc": "12 Zn (4 at 2.92 and 8 at 2.98 Å) and 2 Zr at 3.19 Å", "Zr": "12 Zn (8 at 2.92 and 4 at 2.98 Å) and 2 Sc at 3.19 Å", "Zn": "4 Zn (2 at 2.48, 1 at 2.49 and 1 at 3.08 Å), 3 Sc (1 at 2.92 and 2 at 2.98 Å) and 3 Zr (2 at 2.92 and 1 at 2.98 Å)"}, "lowest_mixture_of_other_formulas": [{"formula": "ScZn2", "space_group": "P6/mmm", "share_of_atoms": 0.5, "formation_energy_eV_per_atom": -0.407, "structure_is_by_analogy": true}, {"formula": "ZrZn2", "space_group": "Fd-3m", "share_of_atoms": 0.5, "formation_energy_eV_per_atom": -0.374, "structure_is_from": "the Materials Project"}], "energy_above_that_mixture_meV_per_atom": 17}, "notes_on_the_results": {"notes": ["The relaxed crystal is itself among the listed phases, one from Alexandria.", "No lower state came from starting with parallel or opposed spins."]}, "run_times": {"relaxation_and_ground_state": ["The learned potential PET-MAD, first guess at the structure, which DFT may not use (6 atoms): 12 s on 4 vCPUs (AMD EPYC).", "r²SCAN single point, 8 runs: from 7 s (6 atoms, 360 k-points, light settings) to 27 s (12 atoms, 180 k-points, spin-polarised, light settings) on 4 vCPUs (AMD EPYC), summing to 1.9 min.", "r²SCAN single point, 3 runs (12 atoms, 192 k-points, spin-polarised, light settings): 13 to 14 s each on 16 vCPUs (AMD EPYC), summing to 41 s.", "r²SCAN relaxation (6 atoms, 360 k-points, 6 steps): 21 s on 4 vCPUs (AMD EPYC).", "r²SCAN relaxation (6 atoms, 864 k-points, 5 steps): 11 s on 16 vCPUs (AMD EPYC).", "r²SCAN single point with band energies (6 atoms, 500 k-points, bands at 348 k-points): 7 s on 16 vCPUs (AMD EPYC).", "Together these used 26 vCPU-minutes."]}}